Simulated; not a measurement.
{"formula": "Sr5Cr3O12Cl", "space_group": "P6_3", "property": "relaxed structure and formation energy", "method": {"name": "r²SCAN+U (U = 1 eV on Cr)", "program": "dft", "known_error": "On oxides and halides with a U in our tests, it missed measured formation enthalpies by 0.03 eV per atom and volumes by 1% on average. Its competing phases and elements may have used any of our builds. Put on one zero, their energies agreed within 0.13 meV per atom in nine of ten, but about one magnetic run in fifty ended in another state."}, "notes": ["The hull is built from a list of measured and predicted phases of these elements, in the same method. Most of those were relaxed by a learned potential and then loosely by DFT, which in a few left the potential's cell as it was.", "The energies of the metals with a U, and of O₂, F₂ and Cl₂, each have a shift that is fitted to measured formation enthalpies.", "A label such as Sr1 counts that element's sites, in the structure's order.", "The formation energy is relative to fcc Sr (ferromagnetic in r²SCAN, unlike the real metal; the moments lower that metal by about 8 meV per Sr atom), Cr's fitted energy, Cl₂'s fitted energy and O₂'s fitted energy.", "Our list of phases has no other structure of this formula, so none was compared.", "r²SCAN+U can choose the wrong magnetic order, or give one to a crystal that really has none."], "caution": "Some of these results are doubtful; see the notes after them.", "structure": {"cell": {"a": 10.128, "c": 7.32}, "sites": [["Sr", "2b", "1/3", "2/3", 0.0023], ["Sr", "2b", "1/3", "2/3", 0.5], ["Sr", "6c", 0.0032, 0.2537, 0.2502], ["Cr", "6c", 0.0324, 0.4058, 0.7489], ["Cl", "2a", 0, 0, 0.0066], ["O", "6c", 0.094, 0.3527, 0.9349], ["O", "6c", 0.0985, 0.3588, 0.5626], ["O", "6c", 0.1297, 0.6001, 0.7516], ["O", "6c", 0.1612, 0.6821, 0.2508]], "relaxed_in": "r²SCAN+U (U = 1 eV on Cr)", "before_relaxation": {"source": "a measured one from the Crystallography Open Database", "space_group": "P6_3", "cell": {"a": 10.125, "c": 7.328}, "sites": [["Sr", "2b", "1/3", "2/3", 0], ["Sr", "2b", "1/3", "2/3", 0.5], ["Sr", "6c", 0.0048, 0.2545, 0.2477], ["Cr", "6c", 0.0309, 0.4045, 0.7458], ["Cl", "2a", 0, 0, 0.016], ["O", "6c", 0.097, 0.363, 0.948], ["O", "6c", 0.1, 0.346, 0.589], ["O", "6c", 0.127, 0.599, 0.745], ["O", "6c", 0.163, 0.681, 0.243]]}}, "values": {"formation_energy_eV_per_atom": -2.71, "energy_above_hull_meV_per_atom": 0, "band_gap_eV": 0.52, "gap_is_direct": false, "least_direct_gap_eV": 0.57, "density_g_per_cm3": 4.2, "volume_Å3_per_atom": 15.48, "magnetic_order": "ferromagnetic", "kind_of_order_is_decided_in_this_method": false, "net_moment_μB_per_formula_unit": 3.0, "dimensions_of_bonding": 3, "is_polar": true, "nearest_neighbours_Å": {"Cr–O": 1.69, "Sr–O": 2.45, "Sr–Cl": 3.11}, "neighbours": {"Sr1": "9 O (3 at 2.58, 3 at 2.59 and 3 at 2.92 Å)", "Sr2": "9 O (3 at 2.58, 3 at 2.59 and 3 at 2.86 Å)", "Sr3": "6 O at 2.45 to 2.84 Å and 2 Cl at 3.11 and 3.17 Å", "Cr": "4 O (2 at 1.69 and 2 at 1.70 Å) [CrO₄ tetrahedron, angles 105 to 117°]", "Cl": "6 Sr (3 at 3.11 and 3 at 3.17 Å)", "O1, O2 and O4": "1 Cr at 1.69 to 1.70 Å and 3 Sr at 2.50 to 2.92 Å", "O3": "1 Cr at 1.70 Å and 3 Sr (1 at 2.45 and 2 at 2.59 Å)"}, "shortest_distances_of_other_pairs_Å": {"Sr–Cr": 3.32, "Sr–Sr": 3.64}, "lowest_mixture_of_other_formulas": [{"formula": "Sr3Cr2O8", "space_group": "C2", "share_of_atoms": 0.619, "formation_energy_eV_per_atom": -2.668, "structure_is_from": "the Materials Project"}, {"formula": "Sr2CrO4Cl", "space_group": "Pbcm", "share_of_atoms": 0.381, "formation_energy_eV_per_atom": -2.75, "structure_is_from": "the Materials Project"}], "energy_above_that_mixture_meV_per_atom": -11}, "measured": ["Measured at an unlisted temperature: a = 10.125 Å and c = 7.328 Å (Zeitschrift für Naturforschung B 33, 708, 1978; COD 2002315). The relaxed volume is 0.1% smaller. In the measured cell, the relaxed fractional coordinates put every atom within 0.22 Å of its measured place.", "Measured: volume 15.49 Å³/atom (diffraction)."], "notes_on_the_results": {"notes": ["DFT reaches this structure both by itself and after a learned potential has taken the relaxation's first steps. No distortion of lower symmetry was looked for, except any that an order of spins or orbitals brings, so the crystal may be unstable against one.", "Through their 9 O, Sr1 and Sr2 each share faces with 2 Sr, edges with 6 Sr and 3 Cr, and corners with 3 Cr. Through its 2 Cl and 6 O, Sr3 shares edges with 10 Sr and 1 Cr, and corners with 2 Sr and 4 Cr. Through its 4 O, Cr shares edges with 3 Sr, and corners with 6 Sr.", "The relaxed crystal is itself among the listed phases, one from the Materials Project, and the Materials Project or the COD lists a sample in its space group.", "The magnetic order is undecided, since the lowest states are too close to rank with confidence.", "Occupations of the d shells' natural orbitals, out of 1 for each spin, with U = 1 eV on Cr: Cr, majority 0.97, 0.44, 0.42, 0.41, 0.39 and minority 0.39, 0.38, 0.37, 0.33, 0.26.", "The electrons with a U may settle in several states, and this is the lowest that a search found in this cell.", "The band gap is indirect, from K to Γ. Both edges of the gap belong to the majority spin. The least direct gap within one spin lies at Γ.", "In our tests on oxides of tetravalent or pentavalent Cr, so narrow a gap in r²SCAN with a U was typically a quarter of HSE06's. So it may be several times too narrow, though the only one that we could set against measurement was too wide."]}, "run_times": {"relaxation_and_ground_state": ["The learned potential PET-OMat, first guess at the structure, which DFT may not use (42 atoms): 12 s on 4 vCPUs (AMD EPYC).", "r²SCAN+U single point, 20 runs (spin-polarised): from 30 s (42 atoms, 36 k-points, light settings) to 2.6 min (84 atoms, 32 k-points, light settings) on 16 vCPUs (AMD EPYC), summing to 22 min.", "r²SCAN+U single point, 3 runs (42 atoms, light settings): from 33 s (36 k-points) to 46 s (12 k-points, spin-polarised) on 4 vCPUs (AMD EPYC), summing to 2.0 min.", "r²SCAN+U search for the lowest filling of the orbitals, 2 runs (42 atoms, 2×2×2 k-mesh, spin-polarised, light settings): 5.5 to 6.1 min each on 16 vCPUs (AMD EPYC).", "r²SCAN+U search for the lowest filling of the orbitals (42 atoms, 2×2×2 k-mesh, spin-polarised, light settings): 61 s on 4 vCPUs (AMD EPYC).", "r²SCAN+U relaxation, 11 runs (spin-polarised): from 56 s (42 atoms, 80 k-points, 2 steps) to 7.6 min (84 atoms, 18 k-points, 12 steps) on 16 vCPUs (AMD EPYC), summing to 36 min.", "r²SCAN+U single point with band energies, 2 runs (42 atoms, 80 k-points, spin-polarised): 48 s (bands at 8 k-points) and 1.8 min (bands at 47 k-points) on 16 vCPUs (AMD EPYC).", "Together these used 20 vCPU-hours."]}}